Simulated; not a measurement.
{"formula": "Zr2FeZn3", "space_group": "R-3m", "property": "plasma frequency and Fermi velocity", "method": {"name": "r²SCAN", "program": "The DFT code and BoltzTraP2 26.3.1", "known_error": "In our tests on 28 metals, its plasma frequencies missed the measured ones by 13% in the median and were mostly too high, most of all in the magnets Fe and FeSn, at 1.7 and 2.6 times the measured."}, "notes": ["BoltzTraP2 interpolated the bands from 231 irreducible k-points. The sums over the Fermi surface are at 300 K, without spin–orbit coupling. The plasma frequency is Drude's, unscreened. All electrons are taken to have one mean free path λ, which isn't calculated. Correlations that make electrons heavier are left out.", "These are the figures of the magnetic order that is given, and can change much with that order.", "The remaining notes are on the crystal's structure and ground state.", "r²SCAN puts the magnetic metals Cr, Fe and Co too low in energy beside many of their compounds, so one that has been made can seem unstable, most of all where that element is among its competing phases.", "r²SCAN can give a metal moments that are too large, or that the real one lacks, and can choose the wrong order."], "values": {"plasma_frequency_eV": 3.55, "rms_fermi_velocity_1e5_m_per_s": 3.42, "resistivity_times_mean_free_path_1e-16_ohm_m2": 15.5, "lowest_plasma_frequency_eV": 3.3, "highest_plasma_frequency_eV": 3.67, "resistivity_times_mean_free_path_along_best_axis_1e-16_ohm_m2": 14.5, "resistivity_times_mean_free_path_along_worst_axis_1e-16_ohm_m2": 18.0, "spin_polarisation_of_current_percent": 37}, "structure": {"cell": {"a": 5.143, "c": 12.798}, "sites": [["Zr", "6c", 0, 0, 0.3744], ["Fe", "3a", 0, 0, 0], ["Zn", "9d", 0.5, 0, 0.5]], "relaxed_in": "r²SCAN", "starting_structure": "a calculated one from the Alexandria database"}, "ground_state": {"method": "r²SCAN", "program": "dft", "energy_above_hull_meV_per_atom": 73, "magnetic_order": "ferrimagnetic"}, "notes_on_the_results": {"notes": ["The plasma frequency is 3.67 eV in the ab plane and 3.30 along c, with a root mean square of 3.55.", "The resistivity times λ is 14.5 × 10⁻¹⁶ Ω m² in the ab plane and 18.0 along c, with a harmonic mean of 15.5.", "The mean plasma frequency is 2.93 eV for the majority spin and 1.99 eV for the minority spin, which add in squares. In these sums the two spins have 0.25 and 0.42 states per eV and atom, with root-mean-square velocities of 4.66 and 2.42 × 10⁵ m/s. With one relaxation time, the current's spin polarisation is 37%, in favour of the majority spin."]}, "run_times": {"this_property": ["r²SCAN single point with band energies, 3 runs (6 atoms, 1,024 k-points, spin-polarised): from 9 s (bands at 85 k-points) to 18 s (bands at 320 k-points) on 16 vCPUs (AMD EPYC), summing to 41 s.", "BoltzTraP2, band interpolation and Boltzmann transport, 2 runs (6 atoms, 11 bands): 8 s (85 irreducible k-points) and 10 s (231 irreducible k-points) on 4 vCPUs (AMD EPYC).", "Together these used 12 vCPU-minutes."]}}